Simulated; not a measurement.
{"formula": "Mg2TiO4", "space_group": "P4_122", "property": "point defect", "of": {"defect": "Ti on Mg's site", "site": ["Mg", "4a", 0, 0.2485, 0]}, "method": {"name": "r²SCAN supercell at one k-point, searched from several starting structures in PBEsol, relaxed in VASP, given its energies by single points in our DFT code, corrected for its size, and set against HSE06's band edges", "program": "VASP 6.6.1 for the supercells' structures, with our DFT code for their energies, our DFT code for the band edges and the permittivity, and pydefect 0.10.1 for the correction", "known_error": "This sort of defect wasn't checked systematically, but donors' levels deeper than 0.1 eV were 0.4 eV from measured ones on average, and anion vacancies' 0.6 eV; formation energies were 0.5 eV off for Schottky and Frenkel pairs, nearly all in halides, and a like calculation of neutral oxygen vacancies was 0.8 eV off. All those tests but the oxygen vacancies' had VASP's energies for the supercells, and not our DFT code's. The cells weren't relaxed again in our DFT code, which would usually change the energies only slightly. A capture's relaxation and emission peak are more sensitive to that."}, "notes": ["Where Ti has a partly filled d or f shell, its levels are less sure, since r²SCAN misplaces such a shell.", "The remaining notes are on the crystal's structure and ground state.", "In a wide-gap oxide of Ti, V, Nb, Ta, Mo or W, the gap in r²SCAN is typically 0 to 15% below the measured edge of absorption, by our tests."], "caution": "Some of these results are doubtful; see the notes after them.", "values": {"host_band_gap_eV": 5.23, "stable_charges": [2, 1, 0, -1], "transition_levels": [{"charges": "+2/+1", "above_valence_band_eV": 3.86, "below_conduction_band_eV": 1.38}, {"charges": "+1/0", "above_valence_band_eV": 4.32, "below_conduction_band_eV": 0.91}, {"charges": "0/-1", "above_valence_band_eV": 4.61, "below_conduction_band_eV": 0.62}], "formation_energy_with_fermi_level_at_valence_band_top_eV": {"+2": -8.09, "+1": -4.23, "0": 0.09, "-1": 4.7}, "formation_energy_with_fermi_level_in_mid_gap_eV": -2.85, "growth_for_these_energies": {"favours_the_defect": "most", "chemical_potentials_from_elements_at_0_K_eV": {"Ti": -0.96, "Mg": -1.3}, "in_equilibrium_with": ["the phases into which the crystal would decompose, in its place", "solid MgTiO₃ from the Materials Project", "solid TiO from the Materials Project"]}, "opposite_growth": {"chemical_potentials_from_elements_at_0_K_eV": {"Ti": -8.06, "Mg": -4.85}, "in_equilibrium_with": ["the phases into which the crystal would decompose, in its place", "O₂ gas at 1000 K and 1 bar", "solid MgO from the Materials Project"], "adds_to_formation_energy_eV": 3.55}, "unpaired_electrons": {"+2": 0, "+1": 1, "0": 2, "-1": 3}, "capture_of_a_carrier": {"charge_before": 1, "captures": "hole", "zero_phonon_line_eV": 3.86, "relaxation_energy_eV": 0.87, "mean_phonon_energy_meV": 76, "huang_rhys_factor": 11.4, "classical_barrier_to_nonradiative_capture_eV": 2.56, "emission_peak_if_radiative_eV": 2.99, "emission_width_at_300_K_eV": 0.64}}, "structure": {"cell": {"a": 5.978, "c": 8.396}, "sites": [["Mg", "4a", 0, 0.2485, 0], ["Mg", "4c", 0.2521, 0.2521, 0.375], ["Ti", "4b", 0.5, 0.2365, 0], ["O", "8d", 0.0266, 0.2627, 0.7523], ["O", "8d", 0.2607, 0.4831, 0.9834]], "relaxed_in": "r²SCAN", "starting_structure": "a calculated one from the Materials Cloud three-dimensional crystals database, as copied in the data set Massive Atomic Diversity"}, "ground_state": {"method": "r²SCAN", "program": "our DFT code", "energy_above_hull_meV_per_atom": 5, "magnetic_order": "none"}, "notes_on_the_results": {"notes": ["Charges from +2 to −2 were calculated, in a supercell of 112 atoms whose images lie 11.9 Å apart. There, at one mean-value k-point, away from Γ, VASP relaxed 20 defect structures with PBEsol, and then, with r²SCAN, the best at each charge that the defect held. A relaxation stops, often at its first step in the second functional, once it is predicted to gain under 4 meV more in the first or 8 meV in the second, and that gain is counted. One that runs out of steps may have up to 50 meV left. The size correction (after Kumagai and Oba) uses a static permittivity of 13.0 to 18.7 by axis. Of two sites it is on the one that is lowest at a charge of +2, by 0.07 eV in PBEsol. Its other charges were started only there, and on another site its levels may differ.", "Aligned by the mean electrostatic potential, HSE06's valence-band top lies 0.74 eV below r²SCAN's, and its conduction-band bottom 0.54 eV above r²SCAN's, whose gap is 3.95 eV with the supercell's settings. Unless it is said below, a deep level stays put while those edges move, so its depth changes by that edge's shift.", "The formation energies and levels are from single points in our DFT code with r²SCAN, at the same k-point, on the structures that VASP relaxed: the perfect cell's and the defect's at charges of +2, +1, 0, −1 and −2. The elements' energies are our DFT code's too, as the chemical potentials are. The structures, the spins, the orbitals that decide which states count and the relaxation that follows a capture are VASP's. So are r²SCAN's own gap and band edges above, and the energy by which the perfect crystal traps a carrier, which therefore compares only roughly with the energies here.", "At a charge of +2, it has 6 O at 1.95 to 2.01 Å, where Mg had 6 O at 2.06 to 2.10 Å. At a charge of +1, with one unpaired electron and 59% of the atoms' spin on one Ti, it has 6 O at 2.00 to 2.06 Å, where Mg had 6 O at 2.06 to 2.10 Å. At a charge of 0, with two unpaired electrons and 75% of the atoms' spin on three Ti, it has 6 O at 2.04 Å, where Mg had 6 O at 2.06 to 2.10 Å. At a charge of −1, with three unpaired electrons and 67% of the atoms' spin on three Ti, it has 6 O at 2.02 to 2.07 Å, where Mg had 6 O at 2.06 to 2.10 Å.", "These energies put the crystal 5 meV per atom above its competing phases of other formulas, which is within the functional's error, so it is taken as level with them, which narrows the chemical potentials' range or fixes them.", "At a charge of +1 the defect can capture a hole from the valence-band top, which frees 3.86 eV. The atoms then move, by 1.1 amu^½ Å in mass-weighted distance, and give 0.87 eV to phonons, so the emission peaks at 2.99 eV. Of that relaxation, 0.37 eV is the correction for the cell's size, mostly for the ions' polarisation beyond it. The motion and its forces are only those within the cell. By the forces that set off that motion, the phonons' mean energy is 76 meV, and so the Huang–Rhys factor is 11. That makes the band 0.61 eV wide at half its height in the cold, and 0.64 eV at 300 K. The two states' parabolas cross 2.6 eV up, which is the classical barrier to capture without light. Any error in HSE06's gap passes into these energies. Stiff modes rule the phonons' mean energy, so the Huang–Rhys factor is a lower bound. The hole is taken from its band's edge, though by this method it first traps itself in this crystal, by 0.76 eV, which would lower the zero-phonon line by as much. In our tests in GaN, this method's emission peaks were 0.15 to 0.9 eV too low.", "These numbers aren't settled, and are only for information. With the Fermi level at the valence-band top, the formation energy came out at 11.18 eV at a charge of −2.", "O₂ is taken as no richer than at 1000 K and 1 bar, and all else is at 0 K. With the Fermi level less than 4.23 eV above the valence-band top, or less than 0.53 eV below the conduction-band bottom, its energy is below zero, so it would form until it had pushed the Fermi level back.", "By this method, the last electron at a charge of −1 is bound hardly more deeply, if at all, than one that traps itself in the perfect crystal, which gains 0.72 eV with its self-interaction avoided. So it may belong or pass to the host, and that charge may not be stable. Each charge's spin was chosen in PBEsol, at a k-point that splits degenerate levels, so a higher one may be the true one. Only the nearest neighbours are listed, so longer bonds may be left out. In such a compound of Ti, HSE06's gap may be too wide as well as too narrow, and the levels' depths err with it. The edges' error also passes into the formation energies of charged states, and of those with a shallow or localised carrier."]}, "run_times": {"this_property": ["Our DFT code, r²SCAN single point, 7 runs: from 13 s (28 atoms, 36 k-points) to 2.5 min (112 atoms, 1 k-point, spin-polarised, charged cell) on 4 vCPUs, summing to 9.6 min.", "Our DFT code, HSE06 single point (28 atoms, 32 k-points): 52 s on 16 vCPUs (AMD EPYC).", "Our DFT code, r²SCAN single point with band energies (28 atoms, 64 k-points, bands at 4 k-points): 22 s on 4 vCPUs (AMD EPYC).", "Our DFT code, r²SCAN DFPT Γ-point phonons, permittivity and Born charges with their ground state (28 atoms, 36 k-points, further k-points of its own for the field's response): 76 s on 16 vCPUs (AMD EPYC).", "pydefect, finite-size charge corrections, 20 runs: 2 to 3 s each on 4 vCPUs, summing to 44 s.", "Its runs, timed or not, include those on the perfect crystal, and any on an element, but not those behind its hull of competing phases."]}}